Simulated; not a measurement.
{"formula": "NpOsSi", "space_group": "Pnma", "property": "plasma frequency and Fermi velocity", "method": {"name": "r²SCAN", "program": "The DFT code and BoltzTraP2 26.3.1", "known_error": "In our tests on 28 metals, its plasma frequencies missed the measured ones by 13% in the median and were mostly too high, most of all in the magnets Fe and FeSn, at 1.7 and 2.6 times the measured."}, "notes": ["BoltzTraP2 interpolated the bands from 1012 irreducible k-points. The sums over the Fermi surface are at 300 K, without spin–orbit coupling, averaged over magnetic domains. The plasma frequency is Drude's, unscreened. All electrons are taken to have one mean free path λ, which isn't calculated. Correlations that make electrons heavier are left out.", "In reality an actinide's 5f bands are much changed by spin–orbit coupling and by correlation, which are left out, so these figures are only a rough guide wherever those bands reach the Fermi level.", "These are the figures of the magnetic order that is given, and can change much with that order.", "The remaining notes are on the crystal's structure and ground state.", "A partly filled 5f shell has several states in r²SCAN, and a calculation can end in one that is up to 0.1 eV per atom above the lowest, with another gap and another ranking of the magnetic orders. In our tests, r²SCAN's volumes for metals with moments on uranium, plutonium or americium ran from 6% too small to 15% too large.", "The ground state's moments on neptunium are the spins alone, without the orbital moments that spin–orbit coupling brings. The real moments on neptunium, and their order, may be quite different, and in many such metals they vanish.", "DFT can miss strong correlation in the 5f bands of neptunium, so the real states at the Fermi level may be quite different.", "r²SCAN can give a metal moments that are too large, or that the real one lacks, and can choose the wrong order."], "caution": "The crystal's structure or ground state is in some doubt; see the notes after the results.", "structure": {"cell": {"a": 7.222, "b": 4.321, "c": 6.862}, "sites": [["Np", "4c", 0.0207, 0.25, 0.1728], ["Os", "4c", 0.3565, 0.25, 0.9294], ["Si", "4c", 0.1954, 0.25, 0.6115]], "relaxed_in": "r²SCAN", "starting_structure": "a calculated one from the Alexandria database"}, "values": {"plasma_frequency_eV": 1.24, "rms_fermi_velocity_1e5_m_per_s": 1.31, "resistivity_times_mean_free_path_1e-16_ohm_m2": 46.6, "lowest_plasma_frequency_eV": 0.73, "highest_plasma_frequency_eV": 1.73, "resistivity_times_mean_free_path_along_best_axis_1e-16_ohm_m2": 26.6, "resistivity_times_mean_free_path_along_worst_axis_1e-16_ohm_m2": 98.1}, "ground_state": {"method": "r²SCAN", "program": "dft", "energy_above_hull_meV_per_atom": 0, "magnetic_order": "antiferromagnetic"}, "notes_on_the_results": {"notes": ["The plasma frequency is 1.73 eV along b, 1.02 along c and 0.73 along a, with a root mean square of 1.24. On their own k-mesh, these sums have 0.61 states per eV and atom at the Fermi level.", "The resistivity times λ is 26.6 × 10⁻¹⁶ Ω m² along b, 60.2 along c and 98.1 along a, with a harmonic mean of 46.6.", "The remaining notes are on the crystal's structure and ground state.", "In its magnetic order, a distortion strains the crystal by up to 0.3%, which is averaged out in the structure that is given."]}, "run_times": {"this_property": ["r²SCAN single point with band energies, 11 runs (24 atoms, 216 k-points, spin-polarised): from 8.3 min (bands at 187 k-points) to 23 min (bands at 320 k-points) on 16 vCPUs (Intel Xeon), summing to 2.8 h.", "BoltzTraP2, band interpolation and Boltzmann transport, 4 runs (24 atoms, 22 bands): from 4 s (56 irreducible k-points) to 8 s (1,012 irreducible k-points) on 4 vCPUs, summing to 21 s.", "Together these used 44 vCPU-hours."]}}